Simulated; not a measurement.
{"formula": "ZnCrO3", "space_group": "C2/c", "property": "magnetocrystalline anisotropy and orbital moments", "method": {"name": "r²SCAN with spin–orbit coupling, in the projected form, by second variation, without the spins' canting", "program": "dft", "known_error": "Our tests hardly cover such a crystal, and so don't give its error. r²SCAN has no unique form for spins that can tilt. On 60 random magnets with small cells, in the DFT code but with older PAW data and coarser k-meshes, the spin–orbit part in its multicollinear form, which we trust less, differed from the projected form's by a median of 21%, and had the other sign for 6."}, "notes": ["The anisotropy is for 0 K, and includes the dipolar energy. We haven't tested the orbital moments against measurements.", "An element's sites are numbered as they come in the structure.", "The remaining notes are on the crystal's structure and ground state.", "r²SCAN+U can choose the wrong magnetic order, or give one to a crystal that really has none."], "caution": "Some of these results are doubtful; see the notes after them.", "values": {"anisotropy_constant_MJ_per_m3": 0.018, "anisotropy_energy_meV_per_magnetic_atom": 0.0058, "easy_axis": "b", "hard_axis": "[102]", "direction_is_clear_of_the_known_error": false, "spin_magnetisation_T": 0.44, "orbital_moments_μB": {"spins along b": {"Cr1": -0.033, "Cr2": -0.032}, "spins along [−0.56 0 1]": {"Cr1": -0.032, "Cr2": -0.036}}}, "structure": {"cell": {"a": 9.694, "b": 8.497, "c": 5.152, "beta": 96.73}, "sites": [["Zn", "8f", 0.1969, 0.0963, 0.309], ["Cr", "4e", 0, 0.4031, 0.25], ["Cr", "4e", 0, 0.7696, 0.25], ["O", "8f", 0.1005, 0.415, 0.6093], ["O", "8f", 0.1032, 0.2602, 0.0982], ["O", "8f", 0.1291, 0.1007, 0.6488]], "relaxed_in": "r²SCAN+U (U = 1 eV on Cr)", "starting_structure": "a calculated one from the Alexandria database"}, "ground_state": {"method": "r²SCAN+U", "program": "dft", "energy_above_hull_meV_per_atom": 78, "magnetic_order": "ferromagnetic"}, "notes_on_the_results": {"notes": ["These values may be far off, even in sign, since it is an insulator whose Cr has 2 of one spin's d orbitals, and none of the other's, over 80% full.", "Spin–orbit coupling is added to the collinear state by second variation. In r²SCAN the spin moments within atomic spheres are Cr1 1.71, Cr2 1.62, O2 −0.05, O3 −0.05 μB. This calculation leaves out the U, so its moments and gap differ from the ground state's. Without spin–orbit coupling, and on a rough k-mesh, the gap is about 0.1 eV.", "The easiest direction comes out as b. Spins along [−0.56 0 1] cost 0.0058 meV per magnetic atom more, and along [102], the hardest, 0.1907. The barrier between the first two is K = 0.018 MJ/m³, to within about 0.001 from the k-points and their smearing. K is less than semilocal functionals usually miss by in an insulator, so which direction is easier isn't settled.", "In meV per magnetic atom, the energy along [−0.56 0 1] less that along b is made of +0.0018 from spin–orbit coupling in second variation and +0.0041 from the dipolar fields between the atoms (without a sample's shape). Half the change in each element's spin–orbit energy is Zn +0.0073, Cr −0.0024, O −0.0033. That splits what two elements cause together equally between them, and would add up to the first part if second order were exact.", "Orbital moments are means over a site's atoms, projected on orthogonalised (Löwdin) atomic orbitals, in second variation, and positive where parallel to the atom's spin.", "The anisotropy field 2|K|/M would be 0.101 T and the hardness 0.34, but no field, magnetic hardness or energy product is given as a value, since K's sign isn't settled.", "The elements' parts nearly cancel, so second variation may be far off a self-consistent result.", "The dipolar part is summed over the spin density of the run without spin–orbit coupling. It leaves out each atom's field on itself, taking an atom to be all the points that lie nearest to it. With touching spheres as the atoms, it would be +0.0058 meV per magnetic atom, in place of +0.0041.", "In its projected form, r²SCAN sees the spin density only along the direction that is being tested, so a tilt of the spins away from that direction has no exchange field. Symmetry lets the spins cant when they lie along some of these directions. The projected form leaves out the energy of that canting, which can exceed the whole anisotropy, and reverse its sign. Second variation in the multicollinear form, which includes canting but can also give an ion a false anisotropy, above all one of spin ½, would make the whole energy along [−0.56 0 1] less that along b +0.0174 meV per magnetic atom, in place of +0.0058.", "The finest k-mesh has 600 points, with a smearing of 0.05 eV. The directions are compared by their free energies at that smearing. The PAW data and the cutoff, of 594 eV, are the defaults of the DFT code.", "The remaining notes are on the crystal's structure and ground state.", "In our tests on oxides of tetravalent or pentavalent Cr, so narrow a gap in r²SCAN with a U was typically a quarter of HSE06's. So it may be several times too narrow, though the only one that we could set against measurement was too wide."]}, "run_times": {"this_property": ["r²SCAN single point (20 atoms, 75 k-points, spin-polarised): 59 s on 8 vCPUs (Intel Xeon).", "NumPy and SciPy, dipolar sum over the spin density: 25 s on 8 vCPUs (Intel Xeon).", "r²SCAN single point with force-theorem magnetic anisotropy, continued from the converged state, 2 runs (20 atoms, 75 k-points, 600-point k-mesh for the non-self-consistent bands, spin-polarised): 7.0 to 10 min each on 8 vCPUs (Intel Xeon).", "Together these used 2.5 vCPU-hours."]}}